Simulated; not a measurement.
{"formula": "SrPdZn2Ga", "space_group": "Imm2", "property": "orbital make-up of the electronic states", "method": {"name": "r²SCAN, with Löwdin's projections of the states", "program": "our DFT code", "known_error": "In our tests on 61 crystals, our DFT code and VASP agreed within 0.05 eV on a centre and 1 point on a share nine times in ten, but another choice of orbitals often changes a share by 10 to 60% of itself, and typically moves a centre by 0.1 eV, or by 0.3 for an early metal's d and 0.7 for a metal's p."}, "notes": ["Our DFT code projects the states on free atoms' orbitals, made orthogonal by Löwdin's method, and our own script averages over energy, so counts and shares are approximate.", "A shell's centre is the mean energy of the middle 80% of its filled states, over all its element's atoms, and its marks are the means around their 10% and 90% points. Its count includes its share of the bonds, so a formally empty shell has one too.", "In our tests against measurement (in arXiv:1505.05245 and arXiv:2007.11150), r²SCAN put the d states of Zn and Cd 1.6 to 3.2 eV too high.", "Energies are from the Fermi level, and states are counted down to −12 eV, or −17 for Zn 3d, Ga 4s and Ga 4p. A shell may have gaps between its marks, so its centre is a mean and needn't be a level. Weight in a distant band can pull a mark far out, and the centre too.", "Densities of states are of both spins, and are converged to about 5%, except beside narrow peaks and in dips. Those at the Fermi level are averaged over about 0.1 eV, so beside a steep edge they take in its tail.", "The rest of the states lies in shells that aren't named, such as most elements' outer s, or in no orbital, as between the atoms. Most metals' empty p shells aren't projected on, so their neighbours' counts and shares take in part of that weight.", "The empty d shell of Sr is projected on for the shares, and not for the counts.", "The d shell of Sr is wide enough to take in part of the neighbours' states, so its weight at the Fermi level can be too high."], "values": {"filled_shells": {"Pd 4d": {"electrons_per_atom": 9.5, "centre_eV": -3.04, "lower_mark_eV": -4.3, "upper_mark_eV": -1.8}, "Zn 3d": {"electrons_per_atom": 10.0, "centre_eV": -7.37, "lower_mark_eV": -7.7, "upper_mark_eV": -7.0}, "Ga 4s": {"electrons_per_atom": 1.5, "centre_eV": -6.36, "lower_mark_eV": -8.3, "upper_mark_eV": -1.6}, "Ga 4p": {"electrons_per_atom": 3.0, "centre_eV": -2.32, "lower_mark_eV": -5.5, "upper_mark_eV": -0.4}}, "states_at_the_fermi_level_per_eV_per_atom": 0.37, "mean_states_per_eV_per_atom_in_ranges_from_the_fermi_level": {"−1.5 to 0 eV": 0.44, "−0.3 to 0 eV": 0.42, "0 to 0.3 eV": 0.36, "0 to 1.5 eV": 0.4}, "shares_at_the_fermi_level_percent": {"Ga 4p": 32, "Sr 4d": 23, "Pd 4d": 11, "Ga 4s": 3, "Zn 3d": 1, "the rest": 29}, "states_at_the_fermi_level_per_eV_per_atom_of_its_element": {"Sr 4d": 0.43, "Pd 4d": 0.21, "Zn 3d": 0.009, "Ga 4s": 0.056, "Ga 4p": 0.6}}, "structure": {"cell": {"a": 4.436, "b": 4.439, "c": 10.181}, "sites": [["Sr", "2a", 0, 0, 0], ["Pd", "2b", 0, 0.5, 0.247], ["Zn", "2a", 0, 0, 0.3719], ["Zn", "2b", 0, 0.5, 0.7498], ["Ga", "2a", 0, 0, 0.6287]], "relaxed_in": "r²SCAN", "starting_structure": "a calculated one from the Alexandria database"}, "ground_state": {"method": "r²SCAN", "program": "our DFT code", "energy_above_hull_meV_per_atom": 57, "magnetic_order": "none"}, "repeats": [{"of": "the analysis of the shells", "report": ["Our own script projected VASP's r²SCAN states of our DFT code's structure on free atoms' orbitals, made orthogonal by Löwdin's method, so counts and shares are approximate.", "Filled states per atom, of the shells that this analysis covers, with their centre, and in brackets their mean energies around the 10% and the 90% mark: Pd 4d, 9.5 electrons at −3.04 eV (−4.27 to −1.82); Zn 3d, 10.0 electrons at −7.38 eV (−7.74 to −6.96); Ga 4s, 1.5 electrons at −6.34 eV (−8.33 to −1.55); Ga 4p, 3.0 electrons at −2.31 eV (−5.50 to −0.36).", "Energies are from the Fermi level, and states are counted down to −12 eV, or −17 for Zn 3d, Ga 4s and Ga 4p. A shell may have gaps between its marks, and a little weight in a distant band can pull either one far out."]}, {"of": "the analysis of the Fermi level", "report": ["Our own script projected VASP's r²SCAN states of our DFT code's structure on free atoms' orbitals, made orthogonal by Löwdin's method, so counts and shares are approximate.", "States at the Fermi level, per eV and per atom of each element: Sr 4d 0.430, Pd 4d 0.207, Zn 3d 0.008, Ga 4s 0.057 and Ga 4p 0.600. So the states there are 23% Sr 4d, 11% Pd 4d, 1% Zn 3d, 3% Ga 4s, 32% Ga 4p and 29% in other orbitals. The d shell of Sr is wide enough to take in part of its neighbours' states, so its share can be too high.", "All the states, of both spins, per eV and atom: 0.369 at the Fermi level. Below it they average 0.421 over 0.3 eV and 0.440 over 1.5 eV, and above it 0.363 and 0.401.", "Within 1.5 eV of the Fermi level, and averaged over about 0.1 eV, that density is highest (0.58) at −0.80 eV. It is lowest (0.29) at −1.15 eV."]}], "notes_on_the_results": {"notes": ["Within 1.5 eV of the Fermi level the density of states, per eV and atom and averaged over about 0.1 eV, is highest (0.57) at −0.80 eV. Within 1.5 eV of the Fermi level it is lowest (0.29) at −1.20 eV."]}, "run_times": {"this_property": ["Our DFT code, r²SCAN single point with density of states, 2 runs (5 atoms, 9×9×9 k-mesh, 16×16×16 k-mesh for the density of states): 28 to 31 s each on 16 vCPUs (AMD EPYC).", "Of these, the runs added for the analysis of the shells (methods run: r²SCAN) used 7.5 vCPU-minutes.", "Of these, the runs added for the analysis of the Fermi level (methods run: r²SCAN) used 8.3 vCPU-minutes.", "A calculation may also rest on runs that weren't added for it."]}}